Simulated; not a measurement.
{"formula": "BaYAuTe2Se", "space_group": "Cmcm", "property": "Bader charges", "method": {"name": "r²SCAN+rVV10, with Bader's analysis of the density", "program": "our DFT code", "known_error": "In our tests on over 100 crystals, our DFT code's and VASP's mean charges of an element differed by 0.01 e in the median, and by about 0.3 e at most, in perchlorates, where our DFT code's match a calculation with all the electrons."}, "notes": ["A Bader charge is not an oxidation state: in a salt it's usually smaller, and in an alloy it also counts how the atoms share the space.", "Our own script averages the atoms' charges, and gives any maximum of the density on a bond between two like atoms of a non-metal or metalloid to those atoms.", "The values leave out spin–orbit coupling.", "The remaining notes are on the crystal's structure and ground state.", "Without spin–orbit coupling, a narrow gap in r²SCAN+rVV10 of a compound of Sb, Te, Hg or Tl can be too wide as well as too narrow.", "With spin–orbit coupling a gap in r²SCAN+rVV10 is usually too narrow, so it needn't be nearer the real one than the gap without."], "values": {"mean_charges_e": {"Ba": 1.41, "Y": 1.9, "Au": -0.32, "Te": -1.0, "Se": -1.0}, "mean_basin_volumes_Å3": {"Ba": 27.2, "Y": 15.9, "Au": 25.2, "Te": 39.8, "Se": 29.7}}, "structure": {"cell": {"a": 4.404, "b": 14.758, "c": 10.931}, "sites": [["Ba", "4c", 0, 0.2613, 0.25], ["Y", "4a", 0, 0, 0], ["Au", "4c", 0, 0.5304, 0.25], ["Te", "8f", 0, 0.3569, 0.5513], ["Se", "4c", 0, 0.9268, 0.25]], "relaxed_in": "r²SCAN+rVV10", "starting_structure": "a calculated one from the Open Quantum Materials Database"}, "ground_state": {"method": "r²SCAN+rVV10", "program": "our DFT code", "energy_above_hull_meV_per_atom": 39, "magnetic_order": "none"}, "run_times": {"this_property": ["Our DFT code, r²SCAN+rVV10 single point with Bader charges (12 atoms, 120 k-points): 45 s on 4 vCPUs (AMD EPYC)."]}}